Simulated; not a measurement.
{"formula": "CaNb2O6", "space_group": "Pbam", "property": "Seebeck coefficient against doping and temperature", "of": {"carriers": "electrons"}, "method": {"name": "Boltzmann equation at a constant relaxation time, on HSE06's bands with spin–orbit coupling, as our own script fitted them to its levels and r²SCAN's", "program": "The DFT code and BoltzTraP2 26.3.1", "known_error": "In our only tests with gaps over 1 eV in r²SCAN, on three oxides and TiCoSb, whose gaps reach 2.2 eV, it fell short of all 14 measured coefficients, typically by a third. Our checks add no k-points between the lines that a note describes, so a value can occasionally be off by several times what they show, above all where many bands cross near an edge, as in a supercell."}, "notes": ["Each mass is that of one parabolic band with as many electrons and the same conductivity or Seebeck coefficient.", "The values without an axis are for grains of all orientations side by side.", "While one sign of carrier conducts, the coefficient depends on how the relaxation time changes with energy, and not on its length. The second set of values has scattering in proportion to the density of states, which in doped crystals missed measurements by more, nearly always falling short, and sometimes had the wrong sign.", "The highest power factor is sought among the dopings of 10¹⁷ to 10²¹ per cm³ that give the coefficient the carriers' own sign, and leave the Fermi level within 0.5 eV of the gap.", "Doping only moves the Fermi level in the static crystal's bands, which is crude at 10²¹ per cm³. Phonon drag and polarons are left out, and whether the crystal can be so doped or so heated isn't calculated.", "The remaining notes are on the crystal's structure and ground state.", "In a wide-gap oxide of Ti, V, Nb, Ta, Mo or W, the gap in r²SCAN is typically 0 to 15% below the measured edge of absorption, by our tests."], "structure": {"cell": {"a": 5.53, "b": 11.225, "c": 3.792}, "sites": [["Ca", "2a", 0, 0, 0], ["Nb", "4h", 0.0399, 0.3578, 0.5], ["O", "4g", 0.1126, 0.3764, 0], ["O", "4h", 0.1068, 0.7888, 0.5], ["O", "4h", 0.2322, 0.5375, 0.5]], "relaxed_in": "r²SCAN", "starting_structure": "a guess, made by putting other elements into another crystal's structure, and relaxing or resizing it with learned potentials"}, "values": {"net_doping_per_cm3": [1e+18, 1e+19, 1e+20, 1e+21], "seebeck_coefficient_microvolt_per_K": {"300 K": [-494, -298, -126, -35], "600 K": [-588, -391, -203, -67], "900 K": [-645, -447, -254, -95]}, "seebeck_coefficient_with_scattering_by_density_of_states_microvolt_per_K": {"300 K": [-444, -250, -86, 1], "600 K": [-531, -334, -148, -15], "900 K": [-581, -383, -191, -35]}, "seebeck_coefficient_by_axis_microvolt_per_K": {"a": {"300 K": [-492, -297, -124, -41], "600 K": [-588, -391, -204, -77], "900 K": [-649, -451, -259, -104]}, "b": {"300 K": [-487, -291, -116, null], "600 K": [-569, -372, -181, null], "900 K": [null, null, null, null]}, "c": {"300 K": [-496, -300, -128, -38], "600 K": [-592, -395, -207, -71], "900 K": [-650, -452, -259, -99]}}, "conductivity_over_relaxation_time_1e18_per_ohm_m_s": {"300 K": [0.035, 0.35, 3.4, 25], "600 K": [0.033, 0.32, 3.2, 24], "900 K": [0.029, 0.29, 2.8, 22]}, "conductivity_over_relaxation_time_by_axis_1e18_per_ohm_m_s": {"a": {"300 K": [0.018, 0.18, 1.7, 13], "600 K": [0.016, 0.16, 1.6, 13], "900 K": [0.015, 0.15, 1.4, 12]}, "b": {"300 K": [0.015, 0.15, 1.4, null], "600 K": [0.013, 0.13, 1.2, null], "900 K": [null, null, null, null]}, "c": {"300 K": [0.072, 0.72, 7.0, 56], "600 K": [0.068, 0.68, 6.7, 54], "900 K": [0.063, 0.63, 6.1, 49]}}, "fermi_level_above_the_conduction_band_bottom_eV": {"300 K": [-0.08, -0.02, 0.07, 0.3], "600 K": [-0.22, -0.1, 0.04, 0.28], "900 K": [-0.39, -0.21, -0.02, 0.26]}, "conductivity_mass_in_electron_masses": {"300 K": [0.8, 0.81, 0.83, 1.1], "600 K": [0.87, 0.87, 0.89, 1.2], "900 K": [0.96, 0.96, 0.99, 1.3]}, "seebeck_mass_in_electron_masses": {"300 K": [1.0, 1.0, 1.0, 1.2], "600 K": [1.0, 1.0, 1.1, 1.2], "900 K": [1.1, 1.1, 1.1, 1.1]}, "highest_power_factor_over_relaxation_time_1e10_W_per_m_K2_s": {"300 K": 5.3, "600 K": 14, "900 K": 24}, "doping_at_that_power_factor_per_cm3": {"300 K": 9e+19, "600 K": 3e+20, "900 K": 4e+20}, "seebeck_coefficient_at_that_power_factor_microvolt_per_K": {"300 K": -130, "600 K": -138, "900 K": -154}, "gap_of_these_bands_eV": 4.16}, "ground_state": {"method": "r²SCAN", "program": "dft", "energy_above_hull_meV_per_atom": 61, "magnetic_order": "none"}, "notes_on_the_results": {"notes": ["The bands are r²SCAN's, corrected by a fit to HSE06's own levels at 42 k-points. Near the edges the fit misses a point that is left out of it by about 2 meV, on average.", "The bands have a gap of 4.16 eV, against a gap of 3.16 eV in r²SCAN with spin–orbit coupling.", "Within 0.3 eV of their bottom, the conduction bands have minima at Γ (one valley).", "The sums count the calculated bands' states within 1.2 eV of the band edges, with BoltzTraP2's limit on the Fermi function's argument (fd._FD_XMAX) set to 60. For the second set, our script finds the mean squared velocity at each energy in bins of 0.005 meV, on up to eight randomly shifted k-meshes.", "BoltzTraP2 interpolated the bands from 366 k-points that symmetry leaves distinct, and misses further points near the edges by about 1 meV. The crystal's lattice planes lie up to 11.2 Å apart, so each k-point near a band edge was put on a line of 12 across the zone, at right angles to those planes. As a check, the sums were repeated with lines of half as many, and with a Fourier series that is smoother from one line to the next, each time with other random shifts. That changes the given tables of Seebeck coefficients and conductivities by 5% or less, with a coefficient's size taken as at least 86 μV/K and at most 500. Any that it changes by over 5%, or doesn't give, is null, as is an axis's coefficient wherever its conductivity is. So is any mass or power factor that rests on one, or itself changes by over 10%, or whose best doping isn't settled.", "The remaining notes are on the crystal's structure and ground state.", "The crystal lies 61 meV per atom above another structure of this formula, a measured one (COD 9000191) in space group Pbcn."]}, "run_times": {"this_property": ["r²SCAN+SOC single point with band energies, 5 runs (18 atoms, 40 k-points): from 15 s (bands at 12 k-points) to 38 s (bands at 65 k-points) on 16 vCPUs (Intel Xeon), summing to 2.5 min.", "Gaussian-process model of a hybrid's correction to the bands, 3 runs: 1 to 2 s each on 4 vCPUs (Intel Xeon), summing to 5 s.", "HSE06+SOC single point with band energies, 3 runs (18 atoms, 30 k-points, light settings): from 71 s (bands at 9 k-points) to 4.4 min (bands at 12 k-points) on 32 vCPUs (Intel Xeon), summing to 7.1 min.", "r²SCAN+SOC single point with band energies, 3 runs (18 atoms, 40 k-points, bands at 69 k-points): 60 to 73 s each on 16 vCPUs (Intel Xeon), summing to 3.4 min.", "BoltzTraP2, band interpolation and Boltzmann transport, 3 runs (18 atoms, 13 bands): from 25 s (366 irreducible k-points) to 26 s (229 irreducible k-points) on 4 vCPUs (AMD EPYC), summing to 76 s.", "BoltzTraP2, band interpolation and search for valleys (18 atoms, 13 bands, 165 irreducible k-points): 3 s on 4 vCPUs (AMD EPYC).", "Together these used 5.5 vCPU-hours."]}}